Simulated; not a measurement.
{"formula": "ZrCoSn", "space_group": "Pnma", "property": "orbital make-up of the electronic states", "method": {"name": "r²SCAN, with Löwdin's projections of the states", "program": "our DFT code", "known_error": "In our tests on 61 crystals, our DFT code and VASP agreed within 0.05 eV on a centre and 1 point on a share nine times in ten, but another choice of orbitals often changes a share by 10 to 60% of itself, and typically moves a centre by 0.1 eV, or by 0.3 for an early metal's d and 0.7 for a metal's p."}, "notes": ["Our DFT code projects the states on free atoms' orbitals, made orthogonal by Löwdin's method, and our own script averages over energy, so counts and shares are approximate.", "A shell's centre is the mean energy of the middle 80% of its filled states, over all its element's atoms, and its marks are the means around their 10% and 90% points. Its count includes its share of the bonds, so a formally empty shell has one too.", "Energies are from the Fermi level, and states are counted down to −12 eV, or −17 for Zr 4d, Sn 5s and Sn 5p. A shell may have gaps between its marks, so its centre is a mean and needn't be a level. Weight in a distant band can pull a mark far out, and the centre too.", "Densities of states are of both spins, and are converged to about 5%, except beside narrow peaks and in dips. Those at the Fermi level are averaged over about 0.1 eV, so beside a steep edge they take in its tail.", "The rest of the states lies in shells that aren't named, such as most elements' outer s, or in no orbital, as between the atoms. Most metals' empty p shells aren't projected on, so their neighbours' counts and shares take in part of that weight.", "These states are calculated without spin–orbit coupling, which would split Sn 5p.", "The remaining notes are on the crystal's structure and ground state.", "r²SCAN puts the magnetic metals Cr, Fe and Co too low in energy beside many of their compounds, so one that has been made can seem unstable, most of all where that element is among its competing phases."], "caution": "The crystal's structure or ground state is in some doubt; see the notes after the results.", "structure": {"cell": {"a": 6.677, "b": 4.176, "c": 7.675}, "sites": [["Zr", "4c", 0.0107, 0.25, 0.1803], ["Co", "4c", 0.2538, 0.25, 0.9023], ["Sn", "4c", 0.1648, 0.25, 0.5779]], "relaxed_in": "r²SCAN", "starting_structure": "a calculated one from the Alexandria database"}, "values": {"filled_shells": {"Zr 4d": {"electrons_per_atom": 3.1, "centre_eV": -2.14, "lower_mark_eV": -5.4, "upper_mark_eV": -0.5}, "Co 3d": {"electrons_per_atom": 7.9, "centre_eV": -1.8, "lower_mark_eV": -3.2, "upper_mark_eV": -0.7}, "Sn 5s": {"electrons_per_atom": 1.3, "centre_eV": -8.22, "lower_mark_eV": -9.9, "upper_mark_eV": -4.5}, "Sn 5p": {"electrons_per_atom": 3.0, "centre_eV": -3.31, "lower_mark_eV": -5.8, "upper_mark_eV": -0.9}}, "states_at_the_fermi_level_per_eV_per_atom": 0.54, "mean_states_per_eV_per_atom_in_ranges_from_the_fermi_level": {"−1.5 to 0 eV": 1.09, "−0.3 to 0 eV": 0.66, "0 to 0.3 eV": 0.59, "0 to 1.5 eV": 0.67}, "shares_at_the_fermi_level_percent": {"Co 3d": 43, "Zr 4d": 35, "Sn 5p": 12, "Sn 5s": 1, "the rest": 9}, "states_at_the_fermi_level_per_eV_per_atom_of_its_element": {"Zr 4d": 0.56, "Co 3d": 0.7, "Sn 5s": 0.021, "Sn 5p": 0.19}}, "ground_state": {"method": "r²SCAN", "program": "our DFT code", "energy_above_hull_meV_per_atom": 85, "magnetic_order": "antiferromagnetic"}, "notes_on_the_results": {"notes": ["Within 1.5 eV of the Fermi level the density of states, per eV and atom and averaged over about 0.1 eV, is highest (1.73) at the lower end of that range. Within 1.5 eV of the Fermi level it is lowest (0.32) at +1.45 eV.", "The remaining notes are on the crystal's structure and ground state.", "Another structure of this formula, a measured one (COD 1525309) in space group P-62m, lies 64 meV per atom below the crystal.", "Only some starts reach its moments, and DFT often gives such a metal moments that the real one lacks, so this one's may not be real.", "In its magnetic order, a distortion strains the crystal by up to 0.3% and shifts atoms by up to 0.03 Å, which is averaged out in the structure that is given."]}, "run_times": {"this_property": ["Our DFT code, r²SCAN single point with density of states (24 atoms, 150 k-points, 810-point k-mesh for the density of states, spin-polarised): 7.5 min on 16 vCPUs (Intel Xeon)."]}}